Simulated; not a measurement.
{"formula": "Ba10LaBi9O30", "space_group": "P-1", "property": "relaxed structure and formation energy", "method": {"name": "r²SCAN", "program": "dft", "known_error": "On oxides and halides in our tests, it missed measured formation enthalpies by 0.07 eV per atom and volumes by 1% on average. Its competing phases and elements may have used any of our builds. Put on one zero, their energies agreed within 0.13 meV per atom in nine of ten, but about one magnetic run in fifty ended in another state."}, "notes": ["A learned potential took the relaxation's first steps, and DFT finished it. No distortion of lower symmetry was looked for, except any that an order of spins or orbitals brings, so the crystal may be unstable against one.", "The values with spin–orbit coupling rest on a further run, with no atom moved. All the others leave it out. In our tests on four compounds of Pb, formation energies lay 0.12 eV per atom below measured enthalpies on average without the coupling, and 0.03 below with it.", "The hull is built from a list of measured and predicted phases of these elements, in the same method. Most of those were relaxed by a learned potential and then loosely by DFT, which in a few left the potential's cell as it was.", "Without spin–orbit coupling, which lowers free atoms of Tl, Pb, Bi and Po, the cohesive energy is too high.", "A label such as Ba1 counts that element's sites, in the structure's order.", "The formation energy is relative to bcc Ba, double hcp La, rhombohedral Bi and O₂ molecules.", "Our list of phases has no other structure of this formula, so none was compared."], "caution": "Some of these results are doubtful; see the notes after them.", "structure": {"cell": {"a": 8.755, "b": 10.663, "c": 10.668, "alpha": 80.21, "beta": 66.13, "gamma": 66.23}, "sites": [["Ba", "2i", 0.0452, 0.3053, 0.1045], ["Ba", "2i", 0.1567, 0.8961, 0.301], ["Ba", "2i", 0.2454, 0.502, 0.5013], ["Ba", "2i", 0.3598, 0.0977, 0.6957], ["Ba", "2i", 0.448, 0.6982, 0.9012], ["La", "1a", 0, 0, 0], ["Bi", "1d", 0.5, 0, 0], ["Bi", "2i", 0.0981, 0.5999, 0.2015], ["Bi", "2i", 0.1992, 0.2003, 0.4003], ["Bi", "2i", 0.3009, 0.7984, 0.5998], ["Bi", "2i", 0.3987, 0.3995, 0.8001], ["O", "2i", 0.008, 0.1971, 0.8624], ["O", "2i", 0.0335, 0.3379, 0.5905], ["O", "2i", 0.0707, 0.7675, 0.6099], ["O", "2i", 0.1329, 0.4343, 0.7825], ["O", "2i", 0.168, 0.8598, 0.8053], ["O", "2i", 0.1973, 0.004, 0.5321], ["O", "2i", 0.2041, 0.3925, 0.2661], ["O", "2i", 0.2306, 0.534, 0.994], ["O", "2i", 0.2767, 0.9617, 0.013], ["O", "2i", 0.3316, 0.6295, 0.1859], ["O", "2i", 0.3607, 0.0669, 0.2075], ["O", "2i", 0.3913, 0.2041, 0.9295], ["O", "2i", 0.405, 0.5924, 0.6653], ["O", "2i", 0.4358, 0.7357, 0.3906], ["O", "2i", 0.4675, 0.1703, 0.4143]], "relaxed_in": "r²SCAN", "before_relaxation": {"source": "a guess, made by putting other elements into another crystal's structure, and relaxing or resizing it with learned potentials", "space_group": "P-1", "cell": {"a": 8.748, "b": 10.655, "c": 10.661, "alpha": 80.26, "beta": 66.15, "gamma": 66.27}, "sites": [["Ba", "2i", 0.0448, 0.3041, 0.1041], ["Ba", "2i", 0.1569, 0.8971, 0.3002], ["Ba", "2i", 0.2448, 0.502, 0.5021], ["Ba", "2i", 0.3578, 0.0985, 0.6967], ["Ba", "2i", 0.4473, 0.6993, 0.9016], ["La", "1a", 0, 0, 0], ["Bi", "1d", 0.5, 0, 0], ["Bi", "2i", 0.0984, 0.5998, 0.2012], ["Bi", "2i", 0.1997, 0.1996, 0.4006], ["Bi", "2i", 0.3009, 0.7989, 0.5998], ["Bi", "2i", 0.3992, 0.4001, 0.8006], ["O", "2i", 0.0047, 0.1986, 0.8651], ["O", "2i", 0.0335, 0.3368, 0.5919], ["O", "2i", 0.0705, 0.7683, 0.6115], ["O", "2i", 0.1321, 0.4336, 0.7832], ["O", "2i", 0.168, 0.8626, 0.8038], ["O", "2i", 0.1977, 0.0032, 0.5306], ["O", "2i", 0.2021, 0.394, 0.2676], ["O", "2i", 0.2324, 0.5333, 0.9944], ["O", "2i", 0.2743, 0.9651, 0.0141], ["O", "2i", 0.3314, 0.6297, 0.1848], ["O", "2i", 0.3636, 0.0655, 0.2072], ["O", "2i", 0.394, 0.2041, 0.9313], ["O", "2i", 0.4037, 0.5945, 0.6673], ["O", "2i", 0.4362, 0.7339, 0.3922], ["O", "2i", 0.4683, 0.1687, 0.4158]]}}, "values": {"formation_energy_eV_per_atom": -2.117, "energy_above_hull_meV_per_atom": 0, "cohesive_energy_eV_per_atom": 4.72, "band_gap_eV": 0.75, "density_g_per_cm3": 7.72, "volume_Å3_per_atom": 16.67, "magnetic_order": "none", "formation_energy_with_spin_orbit_eV_per_atom": -2.03, "band_gap_with_spin_orbit_eV": 0.68, "dimensions_of_bonding": 3, "is_polar": false, "nearest_neighbours_Å": {"Bi–O": 2.1, "La–O": 2.35, "Ba–O": 2.69}, "neighbours": {"Ba1, Ba2 and Ba4": "12 O at 2.70 to 3.53 Å [distorted BaO₁₂ cuboctahedron]", "Ba3 and Ba5": "11 O at 2.69 to 3.38 Å [1 more O at 3.52 to 3.57 Å]", "La": "6 O (4 at 2.35 and 2 at 2.36 Å) [LaO₆ octahedron, angles 86 to 94°]", "Bi1, Bi2 and Bi4": "6 O at 2.10 to 2.14 Å [BiO₆ octahedron]", "Bi3 and Bi5": "6 O at 2.29 to 2.32 Å [BiO₆ octahedron, angles 86 to 93°]", "O1": "1 Bi at 2.10 Å, 1 La at 2.36 Å and 3 Ba (1 at 2.71, 1 at 3.14 and 1 at 3.18 Å)", "O2, O3, O4, O8, O10, O11, O14 and O15": "2 Bi at 2.12 to 2.32 Å (161 to 163° apart) and 4 Ba (2 at 2.78 to 2.87 and 2 at 3.25 to 3.42 Å)", "O5 and O9": "1 Bi at 2.10 Å, 1 La at 2.35 Å and 4 Ba (2 at 2.80 to 2.88 and 2 at 3.36 to 3.48 Å)", "O6, O7, O12 and O13": "2 Bi at 2.13 to 2.32 Å (156 to 158° apart) and 3 Ba (1 at 2.69 to 2.73 and 2 at 3.05 to 3.19 Å)"}, "shortest_distances_of_other_pairs_Å": {"Ba–Bi": 3.72, "Ba–La": 3.81}, "lowest_mixture_of_other_formulas": [{"formula": "BaBiO3", "space_group": "C2/m", "share_of_atoms": 0.8, "formation_energy_eV_per_atom": -1.995, "structure_is_from": "the Materials Project"}, {"formula": "Ba2LaBiO6", "space_group": "C2/m", "share_of_atoms": 0.2, "formation_energy_eV_per_atom": -2.599, "structure_is_from": "the Materials Project"}], "energy_above_that_mixture_meV_per_atom": -1}, "notes_on_the_results": {"notes": ["Through its 11 to 12 O, each Ba shares faces with 5 to 6 Ba, 0 to 1 La and 6 to 7 Bi, edges with 0 to 1 Ba, 0 to 1 La and 0 to 2 Bi, and corners with 10 to 12 Ba. Through its 6 O, La shares faces with 6 Ba, edges with 2 Ba, and corners with 6 Bi. Through its 6 O, each Bi shares faces with 6 to 8 Ba, edges with 0 to 2 Ba, and corners with 0 to 2 La and 4 to 6 Bi (Bi–O–Bi 156 to 163°).", "The relaxed crystal is itself among the listed phases, one built by analogy with a form of Ba₁₀CeBi₉O₃₀.", "No moments survive from a start with parallel spins.", "Whether the band gap is direct is left open, since the calculated cell is nearly 5 copies of a smaller one, whose bands it folds together.", "At its size, the gap in r²SCAN is typically 20 to 40% too narrow, by our tests, and can be under half the real one."]}, "run_times": {"relaxation_and_ground_state": ["The learned potential PET-MAD, first guess at the structure, which DFT may not use (50 atoms): 22 s on 4 vCPUs (AMD EPYC).", "r²SCAN single point, 4 runs (50 atoms): from 15 s (3×3×3 k-mesh) to 53 s (96 k-points) on 16 vCPUs, summing to 2.5 min.", "r²SCAN relaxation, 2 runs (50 atoms): 30 s (36 k-points, 2 steps) and 55 s (3×3×3 k-mesh, 7 steps) on 16 vCPUs.", "r²SCAN single point with band energies, 3 runs (50 atoms, 36 k-points): from 47 s (bands at 30 k-points) to 92 s (bands at 126 k-points) on 16 vCPUs (AMD EPYC), summing to 3.6 min.", "r²SCAN+SOC single point with band energies (50 atoms, 3×3×3 k-mesh, bands at 17 k-points): 1.9 min on 16 vCPUs (AMD EPYC).", "Together these used 2.5 vCPU-hours."]}}